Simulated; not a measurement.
{"material": "amorphous B₀.₇Hf₀.₃O₁N₀.₄₃ on monolayer MoS₂", "family": "amorphous insulators on monolayer channels", "design": {"channel": "MoS2", "host": "B", "guest": "Hf", "share": 0.3, "nitrogen": 0.3}, "what": "one cell of amorphous B₀.₇Hf₀.₃O₁N₀.₄₃", "formula": "Hf15B35N21O51", "method": "Quenched from the melt with the learned potential PET-MAD, which also gave the vibrations, and relaxed with its cell in r²SCAN (our DFT code). The gap with vibrations is from one snapshot, so its difference from the gap at rest is noisy. A gap is at Γ. It passes over one filled level for every 20 anions, and up to as many empty ones that are spread over fewer than ten atoms. The optical permittivity is from r²SCAN in VASP.", "check_against_measurements": {"summary": "This method failed its check, against 20 barriers for holes by photoemission on MoS₂ and WS₂ of one or more layers. A change of insulator was 1.31 eV off (root mean square), where 0.5 was allowed and predicting no change gives 1.28. The values were 1.0 eV off, and the worst, one each of TiO₂ and ZnO, 2.5 eV. Three changes of channel on silica were 0.95 eV off, against 0.57. Six conduction edges by internal photoemission were from 0.4 eV too low to 1.4 eV too high. These figures are from before hydrogen was tethered to the anions in the melt. The channel's gap, which the barrier for electrons subtracts, is unchecked, as are the density, the permittivity and the bonds.", "properties": {}}, "caveats": ["By our own rule, a cell is partly crystallised if its cations' strongest Bragg peak is over half a perfect crystal's. Glassy ones have 0.15 to 0.4 of it, and some lie between.", "The hybrid's gaps of these glasses can miss those of real films by about 2 eV either way. Silica's is 9.9 eV against a measured 8.9 (Afanas'ev and Stesmans, 2000)."], "quench_ps": 14.1, "partly_crystallised": false, "density_g_cm3": 4.273, "optical_permittivity_zz": 3.143, "gap_ev": {"r2scan": 4.068, "hse06": 5.024, "dielectric_dependent_pbe0": 6.379, "dielectric_dependent_pbe0_with_vibrations": 6.369}, "cations": {"B": {"anions_around": 2.914, "median_bond_angstrom": 1.405}, "Hf": {"anions_around": 6.067, "median_bond_angstrom": 2.111}}, "largest_force_left_ev_angstrom": 0.022, "structure_from_learned_potential": {"lattice_angstrom": [[11.739, 0.0, 0.0], [0.0, 11.739, 0.0], [0.0, 0.0, 11.739]], "sites_fractional": [["O", 0.7048, 0.3571, 0.9287], ["O", 0.8366, 0.7352, 0.9671], ["O", 0.0256, 0.2589, 0.3146], ["O", 0.9762, 0.5139, 0.5683], ["B", 0.2048, 0.6417, 0.5619], ["O", 0.9659, 0.1782, 0.9044], ["B", 0.5635, 0.2904, 0.3114], ["O", 0.7385, 0.8881, 0.8307], ["B", 0.3861, 0.649, 0.1257], ["N", 0.9903, 0.6789, 0.7892], ["O", 0.5569, 0.306, 0.1966], ["O", 0.0028, 0.1422, 0.5219], ["B", 0.7329, 0.6107, 0.1544], ["N", 0.0331, 0.5122, 0.9141], ["B", 0.9923, 0.0015, 0.0219], ["O", 0.5799, 0.7597, 0.864], ["B", 0.9578, 0.5821, 0.8547], ["B", 0.1545, 0.5402, 0.8946], ["B", 0.4227, 0.142, 0.8263], ["B", 0.038, 0.4433, 0.4965], ["Hf", 0.0809, 0.47, 0.0792], ["Hf", 0.7688, 0.9968, 0.9781], ["Hf", 0.9108, 0.5841, 0.3044], ["B", 0.0433, 0.729, 0.151], ["O", 0.8648, 0.7811, 0.6045], ["B", 0.3468, 0.5758, 0.5159], ["Hf", 0.6895, 0.5034, 0.4147], ["O", 0.016, 0.719, 0.3777], ["B", 0.405, 0.9633, 0.4794], ["O", 0.8851, 0.3858, 0.7079], ["O", 0.1834, 0.2009, 0.4809], ["B", 0.1715, 0.0288, 0.1405], ["O", 0.3813, 0.3414, 0.4972], ["N", 0.2661, 0.5434, 0.6059], ["Hf", 0.0269, 0.8237, 0.532], ["O", 0.052, 0.46, 0.3807], ["B", 0.9613, 0.4081, 0.6281], ["B", 0.7546, 0.8177, 0.2184], ["N", 0.1805, 0.8445, 0.4082], ["N", 0.4581, 0.1773, 0.7268], ["O", 0.416, 0.7074, 0.0406], ["O", 0.7321, 0.1542, 0.9459], ["B", 0.7452, 0.2619, 0.983], ["B", 0.5585, 0.2178, 0.6695], ["N", 0.3573, 0.5895, 0.2167], ["O", 0.9993, 0.9192, 0.6866], ["O", 0.9745, 0.807, 0.0956], ["N", 0.2761, 0.6631, 0.4608], ["O", 0.1408, 0.0484, 0.2469], ["O", 0.7821, 0.2872, 0.0933], ["N", 0.557, 0.3859, 0.3898], ["B", 0.3366, 0.0699, 0.0164], ["Hf", 0.6312, 0.4183, 0.0982], ["O", 0.835, 0.5621, 0.8651], ["O", 0.9859, 0.9575, 0.4236], ["O", 0.7649, 0.9672, 0.5113], ["N", 0.6847, 0.5314, 0.2265], ["O", 0.2373, 0.2094, 0.6991], ["N", 0.4619, 0.5348, 0.5051], ["Hf", 0.1417, 0.0329, 0.4203], ["Hf", 0.9182, 0.2161, 0.1782], ["B", 0.2835, 0.5048, 0.2113], ["Hf", 0.853, 0.0895, 0.4469], ["N", 0.0474, 0.3424, 0.5633], ["Hf", 0.4931, 0.6155, 0.9043], ["O", 0.5854, 0.1847, 0.3579], ["B", 0.6312, 0.8584, 0.8851], ["O", 0.5096, 0.9605, 0.5357], ["O", 0.3354, 0.0538, 0.4624], ["N", 0.1866, 0.5942, 0.7902], ["O", 0.8348, 0.1275, 0.2865], ["N", 0.5807, 0.7595, 0.56], ["N", 0.0855, 0.0841, 0.7696], ["O", 0.5433, 0.1915, 0.5541], ["Hf", 0.7335, 0.8061, 0.4846], ["O", 0.6082, 0.9375, 0.9661], ["B", 0.4982, 0.8395, 0.5234], ["B", 0.2866, 0.783, 0.438], ["B", 0.2919, 0.5729, 0.7233], ["B", 0.0876, 0.9981, 0.6829], ["O", 0.107, 0.0024, 0.0457], ["N", 0.0193, 0.6118, 0.1589], ["O", 0.1481, 0.2556, 0.8725], ["B", 0.4653, 0.4166, 0.4623], ["B", 0.0167, 0.3713, 0.3057], ["N", 0.4051, 0.597, 0.7586], ["B", 0.9949, 0.0762, 0.8524], ["O", 0.0453, 0.2902, 0.048], ["O", 0.7114, 0.8535, 0.3141], ["B", 0.1592, 0.1855, 0.7771], ["O", 0.7363, 0.2049, 0.496], ["O", 0.9599, 0.4095, 0.2096], ["O", 0.7247, 0.5822, 0.0343], ["B", 0.0769, 0.2316, 0.5235], ["Hf", 0.3435, 0.1991, 0.568], ["O", 0.9163, 0.0608, 0.0879], ["B", 0.0546, 0.2465, 0.941], ["O", 0.155, 0.9789, 0.5923], ["N", 0.3897, 0.8432, 0.459], ["Hf", 0.547, 0.6053, 0.6421], ["O", 0.7853, 0.6565, 0.4109], ["O", 0.13, 0.7794, 0.2158], ["Hf", 0.725, 0.4211, 0.7565], ["O", 0.2096, 0.4272, 0.2041], ["B", 0.1109, 0.7777, 0.3295], ["O", 0.8341, 0.4423, 0.3827], ["O", 0.5088, 0.4862, 0.0125], ["O", 0.6186, 0.5471, 0.7998], ["B", 0.6266, 0.1957, 0.4682], ["N", 0.9444, 0.9722, 0.9042], ["N", 0.3854, 0.1002, 0.9234], ["B", 0.7955, 0.6267, 0.9535], ["B", 0.1007, 0.6614, 0.7336], ["O", 0.2224, 0.5131, 0.9853], ["O", 0.6824, 0.5034, 0.5972], ["O", 0.2897, 0.043, 0.1111], ["Hf", 0.8937, 0.8226, 0.7774], ["O", 0.7815, 0.8791, 0.1154], ["N", 0.1241, 0.708, 0.6214], ["N", 0.8068, 0.7063, 0.1832], ["O", 0.6397, 0.2851, 0.7101], ["B", 0.8589, 0.7765, 0.0843]]}, "structure_after_r2scan": {"lattice_angstrom": [[11.772, -0.071, -0.156], [-0.071, 11.895, -0.099], [-0.156, -0.099, 11.565]], "sites_fractional": [["O", 0.7103, 0.354, 0.9234], ["O", 0.8328, 0.7354, 0.9603], ["O", 0.0304, 0.2649, 0.3156], ["O", 0.9831, 0.5101, 0.5789], ["B", 0.2032, 0.643, 0.5623], ["O", 0.9625, 0.1774, 0.9026], ["B", 0.56, 0.2931, 0.3092], ["O", 0.738, 0.8854, 0.8254], ["B", 0.4035, 0.6387, 0.135], ["N", 0.9936, 0.681, 0.7914], ["O", 0.5602, 0.3081, 0.1924], ["O", 0.0009, 0.142, 0.5208], ["B", 0.7345, 0.6116, 0.1481], ["N", 0.0351, 0.5113, 0.9096], ["B", 0.9924, 0.0046, 0.0229], ["O", 0.5803, 0.756, 0.8558], ["B", 0.9612, 0.5832, 0.8524], ["B", 0.1561, 0.5428, 0.8971], ["B", 0.4238, 0.1652, 0.8317], ["B", 0.0427, 0.4434, 0.5024], ["Hf", 0.0781, 0.4716, 0.0791], ["Hf", 0.767, 0.9971, 0.9759], ["Hf", 0.9056, 0.5811, 0.3007], ["B", 0.0389, 0.7256, 0.1485], ["O", 0.8639, 0.7768, 0.6047], ["B", 0.3412, 0.5752, 0.515], ["Hf", 0.691, 0.5023, 0.4142], ["O", 0.0125, 0.7173, 0.375], ["B", 0.4047, 0.9625, 0.4862], ["O", 0.8855, 0.3793, 0.7056], ["O", 0.1817, 0.198, 0.4804], ["B", 0.1735, 0.0358, 0.1408], ["O", 0.3782, 0.3413, 0.4926], ["N", 0.2622, 0.5447, 0.6055], ["Hf", 0.025, 0.8216, 0.5336], ["O", 0.0526, 0.4641, 0.386], ["B", 0.9648, 0.4031, 0.6304], ["B", 0.7533, 0.8189, 0.2151], ["N", 0.1775, 0.8423, 0.4107], ["N", 0.4579, 0.1925, 0.7287], ["O", 0.4388, 0.6984, 0.0537], ["O", 0.7307, 0.1517, 0.9386], ["B", 0.7465, 0.2582, 0.9774], ["B", 0.5569, 0.2232, 0.6671], ["N", 0.3714, 0.5785, 0.2232], ["O", 0.0008, 0.9142, 0.691], ["O", 0.9726, 0.8051, 0.0943], ["N", 0.2725, 0.6632, 0.4601], ["O", 0.1432, 0.0478, 0.2494], ["O", 0.7828, 0.2832, 0.0914], ["N", 0.5532, 0.3886, 0.3882], ["B", 0.337, 0.0947, 0.0215], ["Hf", 0.6373, 0.4128, 0.0925], ["O", 0.8379, 0.5615, 0.8604], ["O", 0.9846, 0.9535, 0.4221], ["O", 0.7692, 0.9604, 0.5146], ["N", 0.6986, 0.5282, 0.2208], ["O", 0.2356, 0.205, 0.7011], ["N", 0.4561, 0.5342, 0.5059], ["Hf", 0.1405, 0.0279, 0.4233], ["Hf", 0.919, 0.2175, 0.1803], ["B", 0.2891, 0.5024, 0.2149], ["Hf", 0.8514, 0.0833, 0.4484], ["N", 0.049, 0.3399, 0.5631], ["Hf", 0.5007, 0.6104, 0.9068], ["O", 0.5765, 0.187, 0.3526], ["B", 0.632, 0.8547, 0.8779], ["O", 0.515, 0.9597, 0.5342], ["O", 0.3351, 0.0515, 0.471], ["N", 0.1889, 0.5971, 0.7931], ["O", 0.8371, 0.1297, 0.2873], ["N", 0.5797, 0.7589, 0.5598], ["N", 0.0846, 0.0822, 0.7731], ["O", 0.537, 0.1895, 0.5515], ["Hf", 0.7311, 0.8029, 0.4842], ["O", 0.6081, 0.9352, 0.9585], ["B", 0.4985, 0.8395, 0.526], ["B", 0.2825, 0.7826, 0.4424], ["B", 0.2911, 0.573, 0.7255], ["B", 0.087, 0.995, 0.6874], ["O", 0.1077, 0.0051, 0.0451], ["N", 0.0103, 0.6103, 0.1555], ["O", 0.1432, 0.2581, 0.8719], ["B", 0.462, 0.4171, 0.4617], ["B", 0.0188, 0.3759, 0.3082], ["N", 0.4062, 0.594, 0.7612], ["B", 0.9928, 0.0761, 0.8525], ["O", 0.0423, 0.2931, 0.048], ["O", 0.7078, 0.8519, 0.3111], ["B", 0.1569, 0.1845, 0.778], ["O", 0.7292, 0.1894, 0.4945], ["O", 0.9581, 0.4118, 0.2117], ["O", 0.7218, 0.5831, 0.0253], ["B", 0.076, 0.2305, 0.5208], ["Hf", 0.3416, 0.2025, 0.5681], ["O", 0.9192, 0.0634, 0.0899], ["B", 0.0507, 0.2482, 0.9395], ["O", 0.153, 0.976, 0.5962], ["N", 0.3844, 0.8435, 0.47], ["Hf", 0.546, 0.6063, 0.6437], ["O", 0.7825, 0.6547, 0.4089], ["O", 0.1297, 0.7713, 0.2148], ["Hf", 0.7285, 0.4234, 0.7516], ["O", 0.2076, 0.4325, 0.2083], ["B", 0.1087, 0.7735, 0.3293], ["O", 0.8336, 0.4407, 0.3878], ["O", 0.5121, 0.4778, 0.0094], ["O", 0.6202, 0.544, 0.8003], ["B", 0.619, 0.1889, 0.4652], ["N", 0.9422, 0.9733, 0.9044], ["N", 0.3861, 0.1311, 0.9314], ["B", 0.7943, 0.6267, 0.9466], ["B", 0.1028, 0.6633, 0.7354], ["O", 0.2215, 0.519, 0.993], ["O", 0.6822, 0.5078, 0.5966], ["O", 0.2885, 0.0617, 0.1131], ["Hf", 0.8942, 0.8208, 0.7798], ["O", 0.783, 0.8809, 0.1133], ["N", 0.1259, 0.7102, 0.6229], ["N", 0.803, 0.7099, 0.1779], ["O", 0.6433, 0.2889, 0.7016], ["B", 0.8563, 0.7775, 0.0808]]}, "run_times": ["r²SCAN and HSE06 on the channel in our DFT code, 2 runs (3 to 12 atoms): 8 to 30 s each on 16 vCPUs (AMD EPYC, Intel Xeon).", "melt, quench and vibrations of the glass with PET-MAD, 6 runs (122 atoms): 2,668 to 2,915 s each on 4 vCPUs (AMD EPYC).", "r²SCAN relaxation of the glass in our DFT code, 6 runs (122 atoms): 206 to 900 s each on 16 vCPUs (AMD EPYC).", "levels of the glass in our DFT code, once with HSE06 and twice with dielectric-dependent PBE0, 6 runs (122 atoms): 377 to 585 s each on 16 vCPUs (AMD EPYC, Intel Xeon).", "melt and quench of the film with PET-MAD, 16 runs (148 atoms): 1,436 to 3,678 s each on 4 vCPUs (AMD EPYC, Intel Xeon).", "relaxation of the sheet on the film with PET-MAD and D3, 16 runs (184 atoms): 449 to 815 s each on 4 vCPUs (AMD EPYC).", "r²SCAN+rVV10 relaxation of the stack in our DFT code, 16 runs (184 atoms): 86 to 371 s each on 16 vCPUs (AMD EPYC, Intel Xeon)."]}